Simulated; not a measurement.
{"formula": "Eu3MnO6", "space_group": "R-3", "property": "electric field gradients and quadrupole couplings", "method": {"name": "r²SCAN+U (U = 1.7 eV on Mn)", "program": "dft", "known_error": "In our tests on 74 crystals, none a known magnet or with a U, 83 quadrupole couplings lay typically 10% from the measured ones, but small ones can be far off, and in four salts with nearly degenerate d orbitals Fe's Mössbauer splittings were mostly 1.6 to 3 times too large."}, "notes": ["The gradients are for atoms at rest. Vzz is the tensor's principal value of largest size. A coupling is the size of eQVzz/h, for the isotope's tabulated quadrupole moment Q (Stone, IAEA, INDC(NDS)-0833, 2021). A site's number counts its element's sites in the structure's order.", "Spin–orbit coupling is left out, which can move the gradients at and beside Eu. In our tests it moved some heavy elements' by next to nothing, and Bi's in Bi₂Se₃ by over half.", "The gradients are those of the magnetic state, whose order, uneven filling of the orbitals or slight distortion can give a site a gradient or an asymmetry that the structure's symmetry forbids. Where it makes a site's atoms differ, the largest is given. An NQR line leaves out the hyperfine field of that order, which would split it.", "The remaining notes are on the crystal's structure and ground state.", "r²SCAN can make the volume of a compound of divalent Eu 5% too small. It also binds trivalent Eu too weakly, by about 0.6 eV for each Eu atom beyond its usual error, in our test against measurement.", "r²SCAN+U can choose the wrong magnetic order, or give one to a crystal that really has none."], "caution": "Some of these results are doubtful; see the notes after them.", "structure": {"cell": {"a": 9.528, "c": 10.825}, "sites": [["Eu", "18f", 0.0424, 0.2687, 0.2004], ["Mn", "3a", 0, 0, 0], ["Mn", "3b", 0, 0, 0.5], ["O", "18f", 0.0272, 0.1773, 0.8971], ["O", "18f", 0.0299, 0.1885, 0.4043]], "relaxed_in": "r²SCAN+U (U = 1.7 eV on Mn)", "starting_structure": "a guess, made by putting other elements into another crystal's structure, and relaxing or resizing it with learned potentials"}, "values": {"sites": {"Eu": {"Vzz_1e21_V_per_m2": null}, "Mn1": {"Vzz_1e21_V_per_m2": 0.98, "asymmetry": 0.0, "Vzz_axis": "along c", "isotope": "55Mn", "quadrupole_coupling_size_MHz": 7.8, "highest_NQR_line_MHz": 2.34}, "Mn2": {"Vzz_1e21_V_per_m2": 1.24, "asymmetry": 0.0, "Vzz_axis": "along c", "isotope": "55Mn", "quadrupole_coupling_size_MHz": 9.86, "highest_NQR_line_MHz": 2.96}, "O1": {"Vzz_1e21_V_per_m2": 6.14, "asymmetry": 0.08, "isotope": "17O", "quadrupole_coupling_size_MHz": 3.8, "highest_NQR_line_MHz": 1.14}, "O2": {"Vzz_1e21_V_per_m2": 6.44, "asymmetry": 0.12, "isotope": "17O", "quadrupole_coupling_size_MHz": 3.99, "highest_NQR_line_MHz": 1.19}}}, "ground_state": {"method": "r²SCAN+U", "program": "dft", "energy_above_hull_meV_per_atom": 57, "magnetic_order": "ferrimagnetic", "kind_of_order_is_decided_in_this_method": false}, "notes_on_the_results": {"notes": ["In 10²¹ V/m², Vzz comes out as −7.87 (asymmetry 0.86) at Eu. That isn't given as a value, since the f shell isn't half full, and this calculation can't be relied on for which of its orbitals are filled.", "By Löwdin's projections, Mn1's d orbitals hold 4.99 electrons, and dxy + dx²−y² − (dxz + dyz)/2 − dz² is +0.04, with z along the axis of Vzz; Mn2's d orbitals hold 4.94 electrons, and dxy + dx²−y² − (dxz + dyz)/2 − dz² is −0.02, with z along the axis of Vzz. These counts move charge from anions to cations, so they compare only between sites with like neighbours, and to about 0.03 electron. A positive imbalance makes Vzz more positive, but uneven p orbitals, which aren't counted, often outweigh it.", "At O1 and O2, a coarser mesh of k-points may change the gradient by up to a quarter, or by 0.04 × 10²¹ V/m² where it is small.", "Where the asymmetry is near 1, Vzz's sign and axis say little.", "The remaining notes are on the crystal's structure and ground state.", "Its Eu has a moment of about 6 μB, which marks it as trivalent, or nearly so. The real trivalent ion has no moment in its ground state, since its orbital moment, which is left out here, cancels its spin. r²SCAN+U also puts its one empty majority-spin 4f level at or just above the Fermi level, which closes any real gap or makes it far too narrow.", "The magnetic order is undecided, since the lowest states are too close to rank with confidence.", "The Mn ions lie on a symmetry axis and, by a rough count from the net moment, may have their d level partly filled. Uniform strains that split it led to no clearly lower state, but no run started from a Jahn–Teller distortion that alternates from ion to ion. So r²SCAN+U could have missed a gap that needs such a distortion, or an order of the orbitals or charges.", "The electrons with a U may settle in several states, and this is the lowest that a search found in this cell.", "r²SCAN puts europium's filled 4f states too high, which often closes a gap, and then makes its magnetic order unreliable. In that functional the crystal's electrons nearly fill whole bands, so the real one may well be a semiconductor."]}, "run_times": {"this_property": ["r²SCAN+U single point with electric field gradients, 2 runs (20 atoms, spin-polarised): 2.7 min (324 k-points) and 5.0 min (686 k-points) on 16 vCPUs (Intel Xeon).", "r²SCAN+U single point (20 atoms, 324 k-points, spin-polarised): 83 s on 16 vCPUs (AMD EPYC).", "Together these used 2.4 vCPU-hours."]}}